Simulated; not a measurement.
{"formula": "Ti2FeCo", "space_group": "P4/mmm", "property": "Bader charges", "method": {"name": "r²SCAN, with Bader's analysis of the density", "program": "our DFT code", "known_error": "In our tests on over 100 crystals, our DFT code's and VASP's mean charges of an element differed by 0.01 e in the median, and by about 0.3 e at most, in perchlorates, where our DFT code's match a calculation with all the electrons."}, "notes": ["A Bader charge is not an oxidation state: in a salt it's usually smaller, and in an alloy it also counts how the atoms share the space.", "Our own script averages the atoms' charges, and gives any maximum of the density on a bond between two like atoms of a non-metal or metalloid to those atoms.", "Electrons between the atoms, as in an electride, count as an atom's unless the density has a maximum there.", "The remaining notes are on the crystal's structure and ground state.", "r²SCAN puts the magnetic metals Cr, Fe and Co too low in energy beside many of their compounds, so one that has been made can seem unstable, most of all where that element is among its competing phases.", "r²SCAN can give a metal moments that are too large, or that the real one lacks, and can choose the wrong order."], "structure": {"cell": {"a": 2.981, "c": 5.969}, "sites": [["Ti", "2g", 0, 0, 0.2464], ["Fe", "1c", 0.5, 0.5, 0], ["Co", "1d", 0.5, 0.5, 0.5]], "relaxed_in": "r²SCAN", "starting_structure": "a calculated one from the Alexandria database"}, "values": {"mean_charges_e": {"Ti": 1.28, "Fe": -1.27, "Co": -1.29}, "mean_basin_volumes_Å3": {"Ti": 9.9, "Fe": 16.5, "Co": 16.8}}, "ground_state": {"method": "r²SCAN", "program": "our DFT code", "energy_above_hull_meV_per_atom": 1, "magnetic_order": "ferrimagnetic"}, "run_times": {"this_property": ["Our DFT code, r²SCAN single point with Bader charges (4 atoms, 3,872 k-points, spin-polarised): 82 s on 4 vCPUs (Intel Xeon)."]}}